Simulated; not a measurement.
{"formula": "KCaCoH6", "space_group": "F-43m", "property": "relaxed structure and formation energy", "method": {"name": "r²SCAN", "program": "dft", "known_error": "On compounds other than oxides and halides in our tests, it missed measured formation enthalpies by 0.06 eV per atom and volumes by 1.6% on average. Its competing phases and elements may have used any of our builds. Put on one zero, their energies agreed within 0.13 meV per atom in nine of ten, but about one magnetic run in fifty ended in another state."}, "notes": ["A learned potential took the relaxation's first steps, and DFT finished it. No distortion of lower symmetry was looked for, except any that an order of spins or orbitals brings, so the crystal may be unstable against one.", "The hull is built from a list of measured and predicted phases of these elements, in the same method. Most of those were relaxed by a learned potential and then loosely by DFT, which in a few left the potential's cell as it was.", "In our tests the cohesive energies of 22 transition metals missed by 0.4 eV per atom on average, and a compound carries its elements' errors in proportion.", "The formation energy leaves out zero-point energy, which matters with so much hydrogen.", "Our list of phases has no other structure of this formula, so none was compared.", "The gap in r²SCAN is typically 20 to 30% too narrow, by our tests."], "values": {"formation_energy_eV_per_atom": -0.431, "energy_above_hull_meV_per_atom": 0, "cohesive_energy_eV_per_atom": 2.84, "band_gap_eV": 2.42, "gap_is_direct": true, "least_direct_gap_eV": 2.42, "density_g_per_cm3": 2.45, "volume_Å3_per_atom": 10.85, "magnetic_order": "none", "dimensions_of_bonding": 3, "is_polar": false, "nearest_neighbours_Å": {"Co–H": 1.54, "Ca–H": 2.6, "K–H": 2.6}, "neighbours": {"K": "12 H at 2.60 Å [distorted KH₁₂ cuboctahedron]", "Ca": "12 H at 2.60 Å [distorted CaH₁₂ cuboctahedron]", "Co": "6 H at 1.54 Å [CoH₆ octahedron]", "H": "1 Co at 1.54 Å, 2 K at 2.60 Å and 2 Ca at 2.60 Å"}, "shortest_distances_of_other_pairs_Å": {"K–Co": 3.16, "Ca–Co": 3.16, "K–Ca": 3.65}, "lowest_mixture_of_other_formulas": [{"formula": "Ca3Co2H12", "space_group": "P-3m1", "share_of_atoms": 0.63, "formation_energy_eV_per_atom": -0.503, "structure_is_by_analogy": true}, {"formula": "K3CoH6", "space_group": "Pnma", "share_of_atoms": 0.37, "formation_energy_eV_per_atom": -0.303, "structure_is_by_analogy": true}], "energy_above_that_mixture_meV_per_atom": -2}, "structure": {"cell": {"a": 7.309}, "sites": [["K", "4a", 0, 0, 0], ["Ca", "4b", 0.5, 0.5, 0.5], ["Co", "4c", 0.25, 0.25, 0.25], ["H", "24g", 0.039, 0.25, 0.25]], "relaxed_in": "r²SCAN", "before_relaxation": {"source": "a calculated one, made by putting other elements into a structure from the Materials Project or the Crystallography Open Database and relaxing it with the learned potential PET-OMat", "space_group": "F-43m", "cell": {"a": 7.368}, "sites": [["K", "4a", 0, 0, 0], ["Ca", "4b", 0.5, 0.5, 0.5], ["Co", "4c", 0.25, 0.25, 0.25], ["H", "24g", 0.0395, 0.25, 0.25]]}}, "notes_on_the_results": {"notes": ["Through its 12 H, Ca shares faces with 4 Co, and corners with 12 Ca. Through its 6 H, Co shares faces with 4 Ca. That count leaves out K.", "The formation energy is relative to bcc K, fcc Ca, ferromagnetic fcc Co (lower in r²SCAN than its usual form) and H₂ molecules.", "No moments survive from a start with parallel spins.", "The band gap is direct, at X. The valence bands are as high at W, to within 0.01 eV."]}, "run_times": {"relaxation_and_ground_state": ["r²SCAN single point, 2 runs (9 atoms): 5 s (7×7×7 k-mesh) and 6 s (5×5×5 k-mesh, spin-polarised) on 4 vCPUs (Intel Xeon).", "r²SCAN relaxation (9 atoms, 5×5×5 k-mesh, 4 steps): 9 s on 4 vCPUs (Intel Xeon).", "r²SCAN single point with band energies, 2 runs (9 atoms, 5×5×5 k-mesh): 6 s (bands at 30 k-points) and 6 s (bands at 6 k-points) on 4 vCPUs (Intel Xeon).", "Together these used 2.1 vCPU-minutes."]}}